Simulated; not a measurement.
{"material": "P6/mmm LaZn₅(11-21) on Pmmn TaNi₃(100)", "family": "joints between two conductors", "design": {"substrate": "TaNi3", "film": "LaZn5", "fit": 1}, "method": "One abrupt interface between two stoichiometric slabs in vacuum, at 0 K, with the film strained to the substrate. Indices are on the axes of each space group's standard setting. Each crystal was relaxed beforehand in r²SCAN+rVV10 in VASP. The learned potential PET-MAD ranked its faces and endings, and with D3 chose the arrangement, and but for magnetic metals and some other magnets set the film's thinning and inner displacements and each slab's far face, which DFT holds as they are. r²SCAN+rVV10 in our DFT code (PAW, 480 eV, dipole correction) relaxed up to 6 Å on each side of the interface, and the same atoms of each slab alone, for up to three pairs of endings. The values are those of the pair with the highest work of separation less the cost of its two cuts, which is the potential's less what the bare slabs gain in DFT.", "check_against_measurements": {"summary": "The works were compared with published values for 30 pairs. The 6 pairs of solid elements, whose values rest on estimated surface energies, were 0.27 J/m² off (root mean square), but the 24 of a metal on a carbide, nitride or boride, mostly measured as liquid drops and then raised by 28% (the median by which the solid metals' calculated surface energies exceed their liquids' measured surface tensions), were 1.3 J/m² too high on average, and their differences hardly beat predicting none (1.15 against 1.26 J/m²). The work functions of 41 faces, nearly all of elements, were 0.31 eV off, and 0.11 eV too low on average. Works between other compounds, and the distance, are unchecked. About a fifth of the library was added after this comparison: most of its magnets, ordered alloys and semimetals, every crystal of over 24 atoms, and those with Pr, Nd or a noble gas.", "properties": {"work of separation": {"bar": "missed, with an error in a change of 1.18 J/m², against a bar of 0.45 and 1.44 for predicting no change", "least_change_taken_as_resolved": "1.45 J/m²"}, "contact potential": {"bar": "missed, with an error in a change of 0.41 eV, against a bar of 0.30 and 0.82 for predicting no change", "least_change_taken_as_resolved": "0.45 eV"}}}, "warnings": ["Nothing tests how far the two crystals would react in time, or whether this interface could be grown. Other faces, endings or oxygen contents can give very different values."], "substrate": {"formula": "TaNi3", "space_group": "Pmmn", "lattice_lengths_A": [4.198, 5.043, 4.493], "face": "(100)", "cells_in_the_ending": 1, "outer_planes_before_relaxing": "TaNi₃, TaNi₃ at 2.1 Å", "on_the_relaxed_bare_face": "each element's outermost atom lies at a depth of 0.0 Å for Ni and 0.1 Å for Ta", "bare_work_function_eV": 4.99}, "film": {"formula": "LaZn5", "space_group": "P6/mmm", "lattice_lengths_A": [5.41, 5.41, 4.183], "face": "(11-21)", "cells_in_the_ending": 1, "outer_planes_before_relaxing": "LaZn₄, Zn at 1.1 Å, LaZn₄ at 2.3 Å", "on_the_relaxed_bare_face": "each element's outermost atom lies at a depth of 0.0 Å for Zn and 0.1 Å for La", "note": "The lattice lengths are the unstrained crystal's, and the bare levels the strained film's.", "bare_work_function_eV": 3.69}, "fit": "1 cell of LaZn₅(11-21) on 2 of TaNi₃(100), with [2-1-1-3] along [01-1], in 45.3 Å² and 84 atoms; the film is strained by +1.2% and −4.1% in the plane and +1.5% along its normal", "values": {"work_of_separation_J_per_m2": 3.6, "shortest_distance_across_A": 2.44, "contact_potential_eV": -1.3}, "standard_errors": {}, "definitions": {"work_of_separation_J_per_m2": "The energy to part the interface into two relaxed slabs, with the film still strained.", "shortest_distance_across_A": "The shortest distance between an atom of the substrate and one of the film.", "contact_potential_eV": "The film's work function less the substrate's, on the bare faces that join."}, "search": ["the learned potential PET-MAD, with D3's dispersion, relaxed 32 placings of 2 pairs of endings, and has a work of separation of 3.79 J/m² for this one", "TaNi₃ ends, before relaxing and in one cell of its face, in TaNi₃, TaNi₃ at 2.1 Å", "LaZn₅ ends, before relaxing and in one cell of its face, in LaZn₄, Zn at 1.1 Å, LaZn₄ at 2.3 Å"], "other_endings": ["in the same DFT with LaZn₅ ending in Zn, LaZn₄ at 1.1 Å, Zn at 2.3 Å, which ranks 0.37 J/m² behind: contact potential −1.09 eV and work of separation 3.24 J/m², with a bare work function of 3.91 eV for LaZn₅ and Zn–Ni nearest across (its joined cell's furthest atom, of Zn, moved 0.56 Å)"], "bonding": "shortest distance across 2.44 Å (Zn–Ni, the film's atom first); contacts within 1.17 times their covalent radii and 0.7 Å of both atoms' shortest: Zn–Ni 22.1 per nm² at 2.44–2.51 Å, La–Ni 2.2 per nm² at 2.54 Å, Zn–Ta 11.0 per nm² at 2.99–3.22 Å", "structure": {"cell_A": [[4.493, 5.043, 0.0], [-4.493, 5.043, 0.0], [0.0, 0.0, 38.4]], "symbols": "Ta Ni Ni Ni Ta Ni Ni Ni Ta Ni Ni Ni Ta Ni Ni Ni Ta Ni Ni Ni Ta Ni Ni Ni Ta Ni Ni Ni Ta Ni Ni Ni Ta Ni Ni Ni Ta Ni Ni Ni Ta Ni Ni Ni Ta Ni Ni Ni Zn La Zn Zn Zn Zn Zn La Zn Zn Zn Zn Zn La Zn Zn Zn Zn Zn La Zn Zn Zn Zn Zn La Zn Zn Zn Zn Zn La Zn Zn Zn Zn", "substrate_atoms": 48, "positions_from_the_learned_potential_A": [[-0.69, 5.04, 6.9], [-0.76, 7.57, 6.84], [1.52, 3.75, 6.84], [-2.97, 6.34, 6.85], [0.67, 2.52, 8.89], [-3.7, 5.04, 8.9], [2.96, 3.79, 8.91], [-1.53, 6.3, 8.91], [-0.68, 5.04, 11.01], [-0.81, 7.56, 11.0], [1.53, 3.79, 11.0], [-2.96, 6.3, 11.0], [0.67, 2.52, 13.1], [-3.67, 5.04, 13.1], [2.96, 3.77, 13.09], [-1.55, 6.32, 13.09], [-0.7, 5.04, 15.14], [-0.77, 7.57, 15.23], [1.54, 3.75, 15.19], [-2.95, 6.32, 15.21], [0.74, 2.46, 17.35], [-3.69, 5.04, 17.16], [2.94, 3.79, 17.29], [-1.46, 6.28, 17.3], [3.81, 5.04, 6.9], [-0.76, 2.52, 6.84], [-2.97, 3.75, 6.84], [1.52, 6.34, 6.85], [0.67, 7.57, 8.89], [0.79, 5.04, 8.9], [-1.53, 3.79, 8.91], [2.96, 6.3, 8.91], [3.81, 5.04, 11.01], [-0.81, 2.52, 11.0], [-2.96, 3.79, 11.0], [1.53, 6.3, 11.0], [0.67, 7.56, 13.1], [0.83, 5.04, 13.09], [-1.54, 3.76, 13.09], [2.96, 6.32, 13.09], [3.8, 5.04, 15.16], [-0.77, 2.52, 15.23], [-2.95, 3.77, 15.21], [1.55, 6.33, 15.19], [0.74, 7.62, 17.34], [0.79, 5.05, 17.08], [-1.45, 3.8, 17.29], [2.95, 6.29, 17.29], [-3.75, 5.41, 31.56], [0.75, 7.38, 30.87], [-2.33, 7.42, 30.89], [-0.68, 2.37, 30.88], [-1.51, 4.79, 30.79], [2.99, 4.79, 30.8], [0.75, 4.14, 29.68], [0.75, 0.91, 28.48], [2.2, 5.93, 28.54], [-0.7, 5.94, 28.54], [3.02, 3.39, 28.53], [-1.53, 3.39, 28.53], [0.75, 7.7, 27.39], [0.75, 4.45, 26.25], [-2.28, 4.45, 26.25], [3.78, 4.46, 26.25], [-1.5, 1.93, 26.25], [-1.5, 6.97, 26.25], [0.75, 1.18, 25.1], [0.75, 8.02, 24.02], [2.2, 2.96, 23.94], [-0.71, 2.97, 23.95], [-1.52, 5.49, 23.98], [3.01, 5.49, 23.98], [0.75, 4.79, 22.87], [0.74, 1.49, 21.63], [2.23, 6.61, 21.77], [-0.75, 6.61, 21.77], [3.04, 4.08, 21.67], [-1.55, 4.08, 21.68], [0.74, 8.33, 20.55], [0.75, 5.04, 19.6], [-2.4, 5.05, 19.24], [3.93, 5.05, 19.19], [-1.46, 2.52, 19.43], [-1.55, 7.58, 19.43]], "relaxed_positions_A": [[-0.69, 5.04, 6.9], [-0.76, 7.57, 6.84], [1.52, 3.75, 6.84], [-2.97, 6.34, 6.85], [0.67, 2.52, 8.89], [-3.7, 5.04, 8.9], [2.96, 3.79, 8.91], [-1.53, 6.3, 8.91], [-0.68, 5.04, 11.01], [-0.81, 7.56, 11.0], [1.53, 3.79, 11.0], [-2.96, 6.3, 11.0], [0.67, 2.52, 13.11], [-3.68, 5.04, 13.1], [2.95, 3.77, 13.1], [-1.55, 6.32, 13.1], [-0.71, 5.04, 15.15], [-0.77, 7.56, 15.24], [1.54, 3.75, 15.2], [-2.95, 6.32, 15.22], [0.72, 2.45, 17.39], [-3.69, 5.04, 17.16], [2.94, 3.79, 17.28], [-1.45, 6.27, 17.3], [3.81, 5.04, 6.9], [-0.76, 2.52, 6.84], [-2.97, 3.75, 6.84], [1.52, 6.34, 6.85], [0.67, 7.57, 8.89], [0.79, 5.04, 8.9], [-1.53, 3.79, 8.91], [2.96, 6.3, 8.91], [3.81, 5.04, 11.01], [-0.81, 2.52, 11.0], [-2.96, 3.79, 11.0], [1.53, 6.3, 11.0], [0.67, 7.56, 13.11], [0.82, 5.04, 13.1], [-1.55, 3.77, 13.1], [2.95, 6.31, 13.1], [3.79, 5.04, 15.16], [-0.77, 2.52, 15.24], [-2.95, 3.76, 15.22], [1.54, 6.33, 15.2], [0.72, 7.62, 17.38], [0.79, 5.04, 17.1], [-1.44, 3.79, 17.3], [2.95, 6.28, 17.29], [-3.76, 5.48, 31.66], [0.74, 7.44, 30.97], [-2.34, 7.48, 30.98], [-0.68, 2.44, 30.97], [-1.52, 4.85, 30.88], [2.99, 4.86, 30.89], [0.74, 4.2, 29.78], [0.75, 0.97, 28.58], [2.19, 6.0, 28.63], [-0.7, 6.0, 28.63], [3.01, 3.45, 28.63], [-1.53, 3.45, 28.63], [0.74, 7.77, 27.48], [0.74, 4.51, 26.35], [-2.29, 4.52, 26.35], [3.78, 4.52, 26.35], [-1.5, 2.0, 26.35], [-1.5, 7.04, 26.35], [0.74, 1.25, 25.19], [0.74, 8.06, 24.1], [2.18, 3.0, 24.0], [-0.7, 3.0, 24.0], [-1.53, 5.52, 24.03], [3.01, 5.52, 24.03], [0.74, 4.81, 22.91], [0.74, 1.49, 21.68], [2.22, 6.62, 21.81], [-0.74, 6.62, 21.8], [3.05, 4.08, 21.7], [-1.55, 4.07, 21.71], [0.74, 8.29, 20.53], [0.74, 5.05, 19.63], [-2.4, 5.03, 19.24], [3.93, 5.01, 19.18], [-1.47, 2.49, 19.44], [-1.6, 7.56, 19.44]], "largest_force_eV_per_A": 0.008}, "run_times": ["structure search with the learned potential PET-MAD and D3 (84 atoms): 173 s on 16 vCPUs (AMD EPYC).", "r²SCAN+rVV10 relaxation of a slab in our DFT code, 5 runs (36 to 84 atoms): 63 to 650 s each on 16 vCPUs (Intel Xeon).", "r²SCAN+rVV10 single point of a slab in our DFT code, 5 runs (36 to 84 atoms): 63 to 338 s each on 16 vCPUs (Intel Xeon)."]}